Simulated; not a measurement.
{"property": "adsorption energy", "adsorbate": "Ti(OiPr)4", "adsorbate_name": "tetraisopropoxotitanium", "adsorbate_formula": "C12H28O4Ti", "surface": "bare Al(111)", "series": ["Adsorption of compounds of Ti on bare Al(111), changing the ligands", "Adsorption of Ti(OiPr)4 on the close-packed faces of bare metals, changing the metal"], "definition": "The energy of the slab with one adsorbate, less those of the relaxed clean slab and the free adsorbate, so that a negative one means binding. It has no zero-point, thermal or spin–orbit term.", "method": "Plane-wave PAW DFT, with a dipole correction and Gaussian smearing of 0.2 eV, extrapolated to none. r²SCAN+rVV10 relaxed the slabs at a cutoff of 570 eV with a shifted 2×2 mesh, and their energies are single points with a shifted 3×3 mesh. rev-vdW-DF2 and vdW-DF2 each relaxed the lowest structure and its references again, with no search of its own (so a looser form may be lower in it) and with the slab scaled to its own lattice, at 510 eV (570 for vdW-DF2). The free adsorbate is in a box, at Γ with 0.01 eV of smearing, relaxed from a conformer that the learned potential OrbMol chose. The DFT code's cutoffs are the middle of a smooth edge, and its single points have its search for lower electronic states. The slab's runs have no spin, and that with the adsorbate was tested for a magnetic state.", "slab": "The slab was cut from the bulk crystal, with 4 atomic layers. The lowest 2 are held at the bulk's places. Its pattern was then repeated in a wider cell. Its cell has 84 Al, and one adsorbate on one side, which is 0.69 per nm².", "search": "The learned potential PET-MAD with D3 and another learned potential proposed poses from 240 starts and 48 further moves. DFT took a few steps in 10 trials, and went on to relax 3. The search was for the whole molecule, and didn't look for its reactions, whose products may lie much lower. Starts were put in contact, so a barrier may lie between the gas and a structure here.", "known_errors": "Against 16 measured energies of NH₃ and small organic molecules on Cu, Ag, Au and Pt, r²SCAN+rVV10 failed our check. It missed them by 0.22 eV on average (31% of their mean), always binding too strongly, and changes between like cases by 0.22 eV (42%). The other methods' errors in the energies were 11% in rev-vdW-DF2, 34% in vdW-DF2 and 55% in RPBE (4 cases). None of those adsorbates had Ti. Against the RPA on its own structures, on Cu, Ru, Mo and TiN, r²SCAN+rVV10 bound molecules more strongly by 0.42 eV on average (44%, in 38 cases), and atoms and radicals by 0.45 eV (12%, in 17). rev-vdW-DF2 did so by 21% and 13%. In 70 random cases, two searches that were at least as thorough as this one differed by over 0.05 eV in five (by up to 1.2 eV, or about 50%), and in a sixth only one of them found a minimum with the molecule whole. So a lower structure is missed in a few per cent or more. In 25 cases, 1.3 to 2 times the area moved the energy by 0.02 eV on average (1%), and 0.19 at most. On ten metallic faces two more held layers moved CO's and O's energies by 0.06 eV on average (2%), and by 0.13 at most.", "adsorption_energy_eV": {"r²SCAN+rVV10": -1.82, "rev-vdW-DF2": -1.76, "vdW-DF2": -1.31}, "agreement": "The 3 functionals agree on the sign. They span 0.51 eV, or 28% of r²SCAN+rVV10's value.", "log10_of_the_desorption_rate_per_s": {"about": "Only an estimate, which takes the binding energy for the barrier. Its prefactor of 1e16 per second is assumed, and could be off by two or three powers of ten. Each 0.1 eV of error in the energy is about another, and r²SCAN+rVV10 mostly binds too strongly, so the true rate is probably higher, and may lie outside the range. A reaction may come first.", "150 °C": {"r²SCAN+rVV10": -6, "range_over_the_functionals": [-6, 0]}, "300 °C": {"r²SCAN+rVV10": 0, "range_over_the_functionals": [0, 4]}}, "in_r²SCAN+rVV10": {"geometry": {"about": "A bond here is a distance within 0.4 Å of the sum of two covalent radii, or 0.3 Å with H.", "binding": "2 of its O are each bonded to 1 Al of the surface; its Ti is bonded to 2 Al of the surface.", "bonds_to_the_surface": {"adsorbate O (which had bonds to 1 C and 1 Ti) to surface Al": {"ang": [1.85, 1.86], "bond_index_ICOBI": [0.51, 0.48]}, "adsorbate Ti (which had bonds to 4 O) to surface Al": {"ang": [2.98, 3.09], "bond_index_ICOBI": [0.24, 0.16]}}, "height_of_its_lowest_O_over_the_outermost_Al_ang": 2.18, "its_most_changed_bonds_free_and_adsorbed_ang": {"Ti–O": [[1.814, 2.09], [1.801, 2.04], [1.806, 1.782], [1.796, 1.799]], "C–O": [[1.412, 1.457], [1.413, 1.453], [1.41, 1.421], [1.413, 1.413]]}, "largest_move_in_the_slab_but_for_H_ang": {"Al": 0.48}, "shortest_distance_to_its_periodic_images_ang": 3.91}, "parts_of_the_energy_eV": {"straining_the_slab": 0.38, "straining_the_adsorbate": 2.23, "between_its_periodic_images_without_the_slab": -0.02, "joining_the_two_in_those_shapes": -4.41}, "rVV10's_term_within_the_whole_eV": -0.92, "bader_charges_e": {"warning": "Some basins in these runs were ill defined or lay off the nuclei, so these charges are less sure than usual.", "net_on_the_adsorbate's_atoms": -0.8, "at_its_closest_bonds_before_and_after": {"adsorbate O (which had bonds to 1 C and 1 Ti)": [-1.16, -1.37], "adsorbate Ti (which had bonds to 4 O)": [2.27, 2.02], "surface Al": [0.02, 0.82]}}, "dipole_of_the_free_adsorbate_debye": 1.78, "work_function_clean_and_covered_eV": [4.13, 3.08], "other_relaxed_structures": [{"binding": "2 of its O are each bonded to 1 Al of the surface.", "closest_bonds": ["adsorbate O (which had bonds to 1 C and 1 Ti) to surface Al, 1.93 Å", "adsorbate O (which had bonds to 1 C and 1 Ti) to surface Al, 1.93 Å"], "energy_from_the_same_zero_eV": -1.64}], "structure": {"about": "In Å, from the slab's nearest atom, with z along the outward normal.", "cell_ang": [[12.924, 0.0, 0.0], [-6.462, 11.193, 0.0], [0.0, 0.0, 31.0]], "adsorbate": ["Ti -0.56 2.45 2.14", "C 3.16 3.40 3.24", "C 2.24 2.20 3.41", "C 2.38 1.60 4.80", "O 0.89 2.58 3.20", "H 2.97 3.89 2.28", "H 3.01 4.13 4.04", "H 4.20 3.08 3.25", "H 2.50 1.45 2.65", "H 2.12 2.34 5.55", "H 1.72 0.73 4.92", "H 3.41 1.27 4.97", "C -1.90 5.36 3.68", "C -0.82 5.56 2.64", "C 0.54 5.81 3.26", "O -0.78 4.43 1.72", "H -2.85 5.13 3.19", "H -1.64 4.54 4.35", "H -2.02 6.27 4.27", "H -1.09 6.43 2.02", "H 1.30 5.92 2.48", "H 0.51 6.73 3.84", "H 0.82 4.98 3.91", "C -2.69 1.39 5.25", "C -3.12 2.16 4.01", "C -4.35 1.58 3.34", "O -2.05 2.20 3.08", "H -3.47 1.45 6.01", "H -2.51 0.34 5.02", "H -1.77 1.82 5.66", "H -3.34 3.19 4.29", "H -4.18 0.55 3.01", "H -4.63 2.18 2.47", "H -5.19 1.58 4.04", "C 1.05 -1.29 3.07", "C -0.19 -0.41 2.98", "C -1.46 -1.23 3.01", "O -0.15 0.43 1.79", "H 1.07 -1.78 4.05", "H 1.96 -0.71 2.96", "H 1.03 -2.06 2.30", "H -0.20 0.28 3.83", "H -1.57 -1.72 3.98", "H -2.33 -0.60 2.83", "H -1.44 -2.01 2.24"], "nearest_atoms_of_the_slab": ["Al 0.00 0.00 0.00", "Al -0.89 4.72 -0.11", "Al -0.89 -2.67 -0.52", "Al 1.86 -2.15 -0.51", "Al 0.03 7.41 -0.52", "Al -1.86 2.08 -0.52", "Al 3.75 3.17 -0.53", "Al -2.76 6.89 -0.49", "Al -4.62 1.56 -0.52", "Al 0.99 2.62 -0.53", "Al 1.89 5.30 -0.54", "Al 2.79 0.49 -0.51", "Al -2.77 -0.56 -0.55", "Al -3.69 4.24 -0.49", "Al -3.67 -3.23 -0.51", "Al 4.65 5.85 -0.48", "Al -6.44 3.70 -0.48"]}}, "as_the_other_functionals_relaxed_it": {"rev-vdW-DF2": {"lattice_longer_by_percent": 1.3, "bond_from_its_O_to_Al_ang": 1.86}, "vdW-DF2": {"lattice_longer_by_percent": 2.6, "binding": "2 of its O are each bonded to 1 Al of the surface; its Ti is bonded to 1 Al of the surface.", "bond_from_its_O_to_Al_ang": 1.86}}, "orbital_levels_from_the_vacuum_eV": {"about": "An empty level within 1.2 eV of the vacuum is left out.", "r²SCAN+rVV10": {"free_adsorbate": {"highest_filled": -6.15, "lowest_empty": -1.46}}}, "runs_below": "They are those on the slab with its adsorbate, and any that ran out of memory. The references' had like inputs, and are left out with their warnings. The first steps were stopped after six on purpose, which the DFT code can call a failure.", "run_times": ["relaxations with a learned potential, and not DFT (129 atoms): 30 s on one shared H100.", "search for poses with the learned potential PET-MAD-S 1.6.0 and D3 (129 atoms): 2,246 s on 16 vCPUs (AMD EPYC).", "r²SCAN+rVV10 first steps from several poses in the DFT code, 3 runs (129 atoms): 565 to 1,246 s each on 8 vCPUs (AMD EPYC, Intel Xeon).", "r²SCAN+rVV10 relaxation, 3 runs (129 atoms): 243 to 1,187 s each on 8 vCPUs (Intel Xeon).", "r²SCAN+rVV10 single point (129 atoms): 482 s on 16 vCPUs (AMD EPYC).", "r²SCAN+rVV10 single point (129 atoms): 230 s on 8 vCPUs (AMD EPYC).", "rev-vdW-DF2 relaxation (129 atoms): 200 s on 8 vCPUs (AMD EPYC).", "rev-vdW-DF2 single point (129 atoms): 171 s on 8 vCPUs (Intel Xeon).", "vdW-DF2 relaxation (129 atoms): 1,773 s on 8 vCPUs (Intel Xeon).", "vdW-DF2 single point (129 atoms): 77 s on 8 vCPUs (AMD EPYC)."]}